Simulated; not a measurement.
{"formula": "ZnAl2TeSe3", "space_group": "P1", "property": "infrared spectrum", "method": {"name": "r²SCAN+rVV10, from the harmonic vibrations at Γ and the Born charges, with the response to a field in r²SCAN", "program": "dft", "known_error": "In our tests of r²SCAN on 200 measured infrared and Raman lines of 41 crystals, half of the frequencies were within 1.6% and nine in ten within 7%, soft ones worst, but no intensity was compared with a measurement."}, "notes": ["By symmetry, the optical modes are 18A, seen in both Raman and infrared spectra.", "Only a few kinds of bond are examined in naming a mode's motion, so it may also stretch others.", "The lines are at their harmonic, transverse frequencies. Stability away from Γ wasn't calculated. Intensities are areas, averaged over directions and for a mole of the formula as it's written. A relative one has the largest as 100. Only the main shares of the kinetic energy are given.", "The values leave out spin–orbit coupling.", "The remaining notes are on the crystal's structure and ground state.", "The gap in r²SCAN+rVV10 is typically 20 to 30% too narrow, by our tests."], "structure": {"cell": {"a": 5.656, "b": 5.677, "c": 6.763, "alpha": 113.44, "beta": 113.76, "gamma": 91.06}, "sites": [["Zn", "1a", 0, 0, 0], ["Al", "1a", 0.2241, 0.7376, 0.4853], ["Al", "1a", 0.4845, 0.5175, 0.0025], ["Te", "1a", 0.618, 0.1393, 0.7199], ["Se", "1a", 0.1069, 0.6142, 0.7402], ["Se", "1a", 0.377, 0.3851, 0.2583], ["Se", "1a", 0.8605, 0.882, 0.2575]], "relaxed_in": "r²SCAN+rVV10", "starting_structure": "a calculated one from the Open Quantum Materials Database"}, "values": {"infrared_active_lines": 18, "strongest_line_cm-1": 308, "its_intensity_km_per_mol": 508, "total_intensity_km_per_mol": 2043, "highest_polar_longitudinal_frequency_cm-1": 388, "lines": [{"frequency_cm-1": 75, "symmetry": "A", "relative_intensity": 1, "raman_active": true, "kinetic_energy": "Se 37%, Te 32%, Zn 26%"}, {"frequency_cm-1": 82, "symmetry": "A", "relative_intensity": 2, "raman_active": true, "kinetic_energy": "Se 57%, Zn 25%"}, {"frequency_cm-1": 96, "symmetry": "A", "relative_intensity": 0, "raman_active": true, "kinetic_energy": "Zn 37%, Se 28%, Te 24%"}, {"frequency_cm-1": 110, "symmetry": "A", "relative_intensity": 0, "raman_active": true, "kinetic_energy": "Se 45%, Te 34%"}, {"frequency_cm-1": 118, "symmetry": "A", "relative_intensity": 0, "raman_active": true, "kinetic_energy": "Se 63%, Al 16%"}, {"frequency_cm-1": 126, "symmetry": "A", "relative_intensity": 2, "raman_active": true, "kinetic_energy": "Se 67%, Te 24%"}, {"frequency_cm-1": 136, "symmetry": "A", "relative_intensity": 2, "raman_active": true, "kinetic_energy": "Se 91%"}, {"frequency_cm-1": 171, "symmetry": "A", "relative_intensity": 3, "raman_active": true, "kinetic_energy": "Se 46%, Te 35%, Zn 18%"}, {"frequency_cm-1": 187, "symmetry": "A", "relative_intensity": 19, "raman_active": true, "kinetic_energy": "Se 53%, Zn 44%", "motion": "stretches Zn–Se"}, {"frequency_cm-1": 191, "symmetry": "A", "relative_intensity": 16, "raman_active": true, "kinetic_energy": "Se 46%, Zn 45%", "motion": "stretches Zn–Se"}, {"frequency_cm-1": 199, "symmetry": "A", "relative_intensity": 2, "raman_active": true, "kinetic_energy": "Se 82%"}, {"frequency_cm-1": 209, "symmetry": "A", "relative_intensity": 16, "raman_active": true, "kinetic_energy": "Se 54%, Zn 41%", "motion": "stretches Zn–Se"}, {"frequency_cm-1": 308, "symmetry": "A", "relative_intensity": 100, "raman_active": true, "kinetic_energy": "Al 79%", "motion": "stretches Al–Se"}, {"frequency_cm-1": 323, "symmetry": "A", "relative_intensity": 44, "raman_active": true, "kinetic_energy": "Al 82%, Se 15%", "motion": "stretches Al–Se"}, {"frequency_cm-1": 332, "symmetry": "A", "relative_intensity": 61, "raman_active": true, "kinetic_energy": "Al 79%, Se 20%", "motion": "stretches Al–Se"}, {"frequency_cm-1": 353, "symmetry": "A", "relative_intensity": 69, "raman_active": true, "kinetic_energy": "Al 85%", "motion": "stretches Al–Se"}, {"frequency_cm-1": 362, "symmetry": "A", "relative_intensity": 50, "raman_active": true, "kinetic_energy": "Al 86%", "motion": "stretches Al–Se"}, {"frequency_cm-1": 371, "symmetry": "A", "relative_intensity": 14, "raman_active": true, "kinetic_energy": "Al 88%", "motion": "stretches Al–Se"}]}, "ground_state": {"method": "r²SCAN+rVV10", "program": "dft", "energy_above_hull_meV_per_atom": 14, "magnetic_order": "none"}, "notes_on_the_results": {"notes": ["The Born charges, as means over directions and each element's atoms, are 2.06 for Zn, 2.48 for Al, −1.38 for Te and −1.88 for Se. A line's dipole needn't follow from the mean Born charges, since their principal values run from −1.87 to −0.60 for Te and from −2.46 to −1.03 for Se."]}, "run_times": {"this_property": ["r²SCAN+rVV10 finite-difference Γ-point phonons with their ground state (7 atoms, 100 k-points): 2.1 min on 16 vCPUs (AMD EPYC).", "r²SCAN DFPT permittivity and Born charges with their ground state (7 atoms, 100 k-points, further k-points of its own for the field's response): 61 s on 16 vCPUs (AMD EPYC).", "Together these used 49 vCPU-minutes."]}}